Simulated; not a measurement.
{"formula": "Tl2BiP2S7", "space_group": "C2/c", "property": "formation and cohesive energy", "units": {"formation energy": "eV per atom", "cohesive energy": "eV per atom"}, "notes": ["The measured volume is a single paper's, mostly at room temperature, and other papers' can differ from it by 1 or 2%.", "These energies are for 0 K, without zero-point motion, and without spin–orbit coupling unless their method names it.", "The starting structure is a measured one from the Crystallography Open Database, with 48 atoms in the primitive cell.", "A method without structure_from relaxed the crystal itself. Its time sums all of its runs on this crystal, with any search of magnetic orders. A method with structure_from starts from that ground state, whose runs its time leaves out, and so does one with relaxed_again_from, which then relaxes the crystal by its own method. Runs on elements and free atoms, which many crystals share, are mostly left out too. Machines differ, so like runs' times can differ severalfold. K-points are counted before symmetry."], "caution": "Some of these results are doubtful; see the notes after them.", "calculated": {"the local density approximation": [{"method": "LDA", "program": "our DFT code", "notes": ["Its PAW files were made for PBE, and in tests two programs' LDA formation energies typically differed by 0.01 eV per atom, and by 0.02 in oxides."], "values": {"formation energy": -0.381}, "volume_above_measured_percent": -6.5, "vCPU_hours": 0.84, "longest_run": "Our DFT code, LDA single point with band energies (48 atoms, 10 k-points, bands at 73 k-points): 42 s on 16 vCPUs (AMD EPYC)"}], "GGAs": [{"method": "BLYP", "program": "our DFT code", "caution": "Some of these results are doubtful; see the notes after them.", "values": {"formation energy": -0.388}, "volume_above_measured_percent": 28.5, "vCPU_hours": 1.1, "longest_run": "Our DFT code, BLYP relaxation (48 atoms, 10 k-points, 12 steps): 51 s on 16 vCPUs (AMD EPYC)"}, {"method": "PBE", "program": "VASP 6.6.1", "values": {"formation energy": -0.391}, "volume_above_measured_percent": 11.9}, {"method": "PBE", "program": "our DFT code", "values": {"formation energy": -0.394}, "volume_above_measured_percent": 11.9, "vCPU_hours": 0.92, "longest_run": "Our DFT code, PBE relaxation (48 atoms, 10 k-points, 11 steps): 50 s on 16 vCPUs (AMD EPYC)"}, {"method": "PBEsol", "program": "our DFT code", "values": {"formation energy": -0.388}, "volume_above_measured_percent": -0.2, "vCPU_hours": 0.89, "longest_run": "Our DFT code, PBEsol relaxation (48 atoms, 10 k-points, 10 steps): 39 s on 16 vCPUs (AMD EPYC)"}, {"method": "PBEsol", "program": "VASP 6.6.1", "values": {"formation energy": -0.385}, "volume_above_measured_percent": -0.1}, {"method": "revPBE", "program": "our DFT code", "caution": "Some of these results are doubtful; see the notes after them.", "values": {"formation energy": -0.372}, "volume_above_measured_percent": 24.9, "vCPU_hours": 1.1, "longest_run": "Our DFT code, revPBE relaxation (48 atoms, 9 k-points, 9 steps): 47 s on 16 vCPUs (Intel Xeon)"}, {"method": "RPBE", "program": "our DFT code", "caution": "Some of these results are doubtful; see the notes after them.", "values": {"formation energy": -0.379}, "volume_above_measured_percent": 28.3, "vCPU_hours": 0.87, "longest_run": "Our DFT code, RPBE relaxation (48 atoms, 10 k-points, 12 steps): 47 s on 16 vCPUs (AMD EPYC)"}], "GGAs with dispersion forces": [{"method": "BEEF-vdW", "program": "VASP 6.6.1", "values": {"formation energy": -0.425}, "volume_above_measured_percent": 12.4}, {"method": "optB86b-vdW", "program": "VASP 6.6.1", "values": {"formation energy": -0.409}, "volume_above_measured_percent": 0.5}, {"method": "optB88-vdW", "program": "VASP 6.6.1", "values": {"formation energy": -0.419}, "volume_above_measured_percent": 3.0}, {"method": "PBE+D3", "program": "our DFT code", "caution": "Some of these results are doubtful; see the notes after them.", "values": {"formation energy": -0.428}, "volume_above_measured_percent": 0.5, "vCPU_hours": 0.82, "longest_run": "Our DFT code, PBE+D3 single point with band energies (48 atoms, 10 k-points, bands at 47 k-points): 42 s on 16 vCPUs (AMD EPYC)"}, {"method": "rev-vdW-DF2", "program": "VASP 6.6.1", "values": {"formation energy": -0.408}, "volume_above_measured_percent": 1.3}, {"method": "revPBE+D3", "program": "our DFT code", "caution": "Some of these results are doubtful; see the notes after them.", "values": {"formation energy": -0.471}, "volume_above_measured_percent": 1.5, "vCPU_hours": 1.0, "longest_run": "Our DFT code, revPBE+D3 relaxation (48 atoms, 10 k-points, 12 steps): 48 s on 16 vCPUs (AMD EPYC)"}, {"method": "rVV10", "program": "VASP 6.6.1", "values": {"formation energy": -0.403}, "volume_above_measured_percent": 3.2}, {"method": "vdW-DF-cx", "program": "VASP 6.6.1", "values": {"formation energy": -0.402}, "volume_above_measured_percent": -1.5}, {"method": "vdW-DF2", "program": "VASP 6.6.1", "values": {"formation energy": -0.429}, "volume_above_measured_percent": 15.1}, {"method": "vdW-DF3-opt2", "program": "VASP 6.6.1", "values": {"formation energy": -0.407}, "volume_above_measured_percent": -0.1}], "meta-GGAs": [{"method": "LAK", "program": "VASP 6.6.1", "values": {"formation energy": -0.516}, "volume_above_measured_percent": 10.3}, {"method": "MS2", "program": "VASP 6.6.1", "values": {"formation energy": -0.41}, "volume_above_measured_percent": 4.5}, {"method": "OFR2", "program": "VASP 6.6.1", "notes": ["In our tests this functional took one or more elements, which it isn't run on, to energies that seem too low by over 0.1 eV per atom. A compound could do the same."], "values": {"formation energy": -0.412}, "volume_above_measured_percent": 1.2}, {"method": "revTPSS", "program": "VASP 6.6.1", "notes": ["In our tests this functional took one or more elements, which it isn't run on, to energies that seem too low by over 0.1 eV per atom. A compound could do the same."], "values": {"formation energy": -0.4}, "volume_above_measured_percent": 3.8}, {"method": "r²SCAN", "program": "our DFT code", "values": {"formation energy": -0.472, "cohesive energy": 3.3}, "volume_above_measured_percent": 5.4, "vCPU_hours": 0.99, "longest_run": "Our DFT code, r²SCAN relaxation (48 atoms, 10 k-points, 9 steps): 39 s on 16 vCPUs (AMD EPYC)"}, {"method": "r²SCAN", "program": "VASP 6.6.1", "values": {"formation energy": -0.471, "cohesive energy": 3.28}, "volume_above_measured_percent": 5.2}, {"method": "r²SCAN+D3", "program": "our DFT code", "caution": "Some of these results are doubtful; see the notes after them.", "values": {"formation energy": -0.479}, "volume_above_measured_percent": 1.1, "vCPU_hours": 0.96, "longest_run": "Our DFT code, r²SCAN+D3 relaxation (48 atoms, 10 k-points, 11 steps): 37 s on 16 vCPUs (AMD EPYC)"}, {"method": "r²SCAN+D4", "program": "our DFT code", "values": {"formation energy": -0.49}, "volume_above_measured_percent": 2.4, "vCPU_hours": 0.9, "longest_run": "Our DFT code, r²SCAN+D4 relaxation (48 atoms, 10 k-points, 12 steps): 43 s on 16 vCPUs (AMD EPYC)"}, {"method": "r²SCAN+rVV10", "program": "our DFT code", "values": {"formation energy": -0.469, "cohesive energy": 3.46}, "volume_above_measured_percent": 0.2, "vCPU_hours": 1.1, "longest_run": "Our DFT code, r²SCAN+rVV10 single point with band energies (48 atoms, 10 k-points, bands at 43 k-points): 61 s on 16 vCPUs (Intel Xeon)"}, {"method": "r²SCAN-L", "program": "VASP 6.6.1", "notes": ["In our tests this functional took one or more elements, which it isn't run on, to energies that seem too low by over 0.1 eV per atom. A compound could do the same."], "values": {"formation energy": -0.468}, "volume_above_measured_percent": 5.3}, {"method": "SCAN", "program": "VASP 6.6.1", "values": {"formation energy": -0.437}, "volume_above_measured_percent": 3.7}, {"method": "r²SCAN+rVV10, corrected for spin–orbit coupling", "program": "our DFT code", "structure_from": "r²SCAN+rVV10", "spin_orbit_shift_from": {"formation energy": "r²SCAN+rVV10+SOC in our DFT code"}, "values": {"formation energy": -0.412}, "vCPU_hours": 0.23, "longest_run": "Our DFT code, r²SCAN+rVV10+SOC single point with band energies (48 atoms, 9 k-points, bands at 13 k-points): 51 s on 16 vCPUs (AMD EPYC)"}, {"method": "r²SCAN, corrected for spin–orbit coupling", "program": "our DFT code", "structure_from": "r²SCAN", "spin_orbit_shift_from": {"formation energy": "r²SCAN+SOC in our DFT code"}, "values": {"formation energy": -0.415}, "vCPU_hours": 0.43, "longest_run": "Our DFT code, r²SCAN+SOC single point with band energies (48 atoms, 9 k-points, bands at 12 k-points): 97 s on 16 vCPUs (AMD EPYC)"}], "hybrid functionals": [{"method": "B3LYP", "program": "our DFT code", "caution": "Some of these results are doubtful; see the notes after them.", "values": {"formation energy": -0.441}, "volume_above_measured_percent": 21.8, "vCPU_hours": 3.8, "longest_run": "Our DFT code, B3LYP relaxation (48 atoms, 5 k-points, 11 steps): 2.4 min on 32 vCPUs (AMD EPYC)"}, {"method": "HSE06", "program": "our DFT code", "values": {"formation energy": -0.433}, "volume_above_measured_percent": 9.4, "vCPU_hours": 2.7, "longest_run": "Our DFT code, HSE06 relaxation (48 atoms, 5 k-points, 9 steps): 92 s on 32 vCPUs (AMD EPYC)"}, {"method": "HSE06", "program": "VASP 6.6.1", "values": {"formation energy": -0.428}, "volume_above_measured_percent": 9.8}, {"method": "HSE06+D3", "program": "our DFT code", "caution": "Some of these results are doubtful; see the notes after them.", "values": {"formation energy": -0.457}, "volume_above_measured_percent": -1.6, "vCPU_hours": 2.4, "longest_run": "Our DFT code, HSE06+D3 relaxation (48 atoms, 5 k-points, 10 steps): 82 s on 32 vCPUs (AMD EPYC)"}, {"method": "HSEsol", "program": "our DFT code", "values": {"formation energy": -0.428}, "volume_above_measured_percent": 1.1, "vCPU_hours": 11, "longest_run": "Our DFT code, HSEsol relaxation (48 atoms, 5 k-points, 8 steps): 15 min on 32 vCPUs (AMD EPYC)"}, {"method": "PBE0", "program": "our DFT code", "values": {"formation energy": -0.442}, "volume_above_measured_percent": 9.0, "vCPU_hours": 3.3, "longest_run": "Our DFT code, PBE0 relaxation (48 atoms, 5 k-points, 9 steps): 3.2 min on 32 vCPUs (Intel Xeon)"}, {"method": "r²SCAN0", "program": "our DFT code", "values": {"formation energy": -0.491}, "volume_above_measured_percent": 5.4, "vCPU_hours": 2.8, "longest_run": "Our DFT code, r²SCAN0 relaxation (48 atoms, 5 k-points, 8 steps): 2.0 min on 32 vCPUs (AMD EPYC)"}, {"method": "r²SCANh", "program": "our DFT code", "values": {"formation energy": -0.48}, "volume_above_measured_percent": 5.4, "vCPU_hours": 2.3, "longest_run": "Our DFT code, r²SCANh relaxation (48 atoms, 5 k-points, 7 steps): 76 s on 32 vCPUs (AMD EPYC)"}, {"method": "HSE06, corrected for spin–orbit coupling", "program": "our DFT code", "structure_from": "HSE06", "spin_orbit_shift_from": {"formation energy": "r²SCAN+SOC in our DFT code"}, "values": {"formation energy": -0.376}, "vCPU_hours": 2.8, "longest_run": "Our DFT code, HSE06+SOC single point with band energies (48 atoms, 5 k-points, bands at 3 k-points): 5.0 min on 32 vCPUs (AMD EPYC)"}]}, "without_a_value": [{"methods": ["AM05 in VASP"], "why": "It ran, and gave no value of this that we count. Its report says: Elemental S couldn't be calculated in AM05, so there is no formation energy."}, {"methods": ["r²SCAN in ABINIT"], "why": "It gave no result. Our own script stopped ABINIT's run of band energies, because its log had been silent for 30 minutes. But ABINIT logs only the first k-point of such a run, so it was probably still working. That is listed as an error, though the stop was ours."}], "notes_on_the_results": {"notes_on_several_methods": [{"methods": "all", "note": "Its formation energy is from hcp Tl (space group P6_3/mmc), rhombohedral Bi (space group R-3m), black P (space group Cmce; measured enthalpies usually start from red P or else from white P, which lies higher) and orthorhombic S₈ (space group Fddd)."}, {"methods": ["BLYP", "revPBE", "RPBE", "revPBE+D3", "B3LYP"], "note": "Its relaxation moved far from the starting structure, so its bonding may differ from the real crystal's."}, {"methods": ["PBE+D3", "revPBE+D3", "r²SCAN+D3", "HSE06+D3"], "note": "D3's coefficients change steeply with this crystal's size, which may have given it a false cell, energy, modulus or magnetic order."}]}}